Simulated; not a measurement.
{"formula": "Cu2HgGeSe2S2", "space_group": "C2", "property": "self-trapping of a carrier as a small polaron", "of": {"carrier": "electron"}, "method": {"name": "r²SCAN supercell at one k-point, searched from several distortions in PBEsol, with the carrier's self-interaction avoided by taking its energy from an orbital of the distorted, neutral cell and its forces from a run with a twentieth of it", "program": "VASP 6.6.1, with our DFT code for the permittivities", "known_error": "In 34 cases in oxides and halides, of which only three were free holes, it agreed with measurement on whether a carrier traps itself."}, "notes": ["A starting distortion around a single atom was calculated for Ge, Cu and Hg, and for no other element.", "Only a few of the crystal's bonds and sites were distorted, so a trap elsewhere isn't ruled out.", "The values leave out spin–orbit coupling.", "The remaining notes are on the crystal's structure and ground state.", "The ground state's two gaps alone don't show whether spin–orbit coupling has inverted the bands.", "r²SCAN puts Cu's and Ag's filled d levels too high, so such a compound's gap is typically 0.6 to 1.1 eV too narrow, and can close."], "values": {"trapping_energy_eV": 0.0}, "structure": {"cell": {"a": 12.11, "b": 5.64, "c": 5.656, "beta": 117.1}, "sites": [["Cu", "4c", 0.2505, 0, 0.2803], ["Hg", "2a", 0, 0.5024, 0], ["Ge", "2b", 0, 0.0176, 0.5], ["Se", "4c", 0.1398, 0.7805, 0.8652], ["S", "4c", 0.1323, 0.234, 0.4036]], "relaxed_in": "r²SCAN", "starting_structure": "a calculated one from the Open Quantum Materials Database"}, "ground_state": {"method": "r²SCAN", "program": "our DFT code", "energy_above_hull_meV_per_atom": 19, "magnetic_order": "none"}, "notes_on_the_results": {"notes": ["The supercell has 48 atoms, and its images lie 10.4 Å apart. In that cell, at one mean-value k-point, away from Γ, VASP relaxed three starting distortions with PBEsol, in which none bound the electron, and then the likeliest of them with r²SCAN. In r²SCAN, at that k-point, the undistorted cell's lowest empty orbital is 27% on S, 23% on Se, 22% on Hg, 18% on Cu and 11% on Ge, counting only what lies within spheres about the atoms, which would miss much of it if it is s-like.", "No self-trapped electron was found. From the likeliest starting structure it spread too far to count as localised in both functionals, even when the forces that it exerts on the atoms were artificially increased. So the trapping energy is given as 0. A large polaron, wider than the cell, isn't ruled out."]}, "run_times": {"this_property": ["Our DFT code, r²SCAN single point (8 atoms, 60 k-points): 12 s on 4 vCPUs (AMD EPYC).", "Our DFT code, r²SCAN DFPT permittivity and Born charges with their ground state (8 atoms, 48 k-points): 2.6 min on 16 vCPUs (AMD EPYC).", "Our DFT code, r²SCAN DFPT Γ-point phonons with their ground state (8 atoms, 48 k-points): 14 min on 16 vCPUs (AMD EPYC)."]}}